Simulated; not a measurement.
{"material": "amorphous SiO₂/largely crystalline HfO₂ with an oxide layer of 50% C and 50% Gd", "family": "dipole layers between amorphous silica and largely crystalline hafnia", "design": {"dopant": "Gd", "codopant": "C", "share": 50}, "added_cations_1e14_per_cm2": {"C": 3.63, "Gd": 3.63}, "method": "Learned potentials made this structure. NEP89 quenched the two films, and PET-MAD relaxed them, and then, with every mass set to 25 u, melted the middle of the stack at 5000 K, held it at 3200 K for 4.5 ps, cooled it to 1400 K in 9 ps and then to 100 K, and relaxed it. r²SCAN in VASP at 420 eV (PAW, Γ point, dipole correction) then relaxed it for up to 12 steps, towards 0.12 eV/Å. Atoms tagged 0 stayed where the potentials put them, and those tagged 2 moved as one body. A threshold shift is the vacuum step of a blank, which is the same stack with a layer of HfO₂, less this stack's. The learned potential is poor for open 4f shells, so it melted Y in place of Gd, and only the DFT relaxation tells the two apart. There Gd is trivalent, with its 4f electrons held in the core, so their levels are left out of the gap. In trials with C alone, no chain of bonds joined the silica to the hafnia in 12 of 16 cells. The shift of such a cell is that of two separate faces with the oxide between them, and not of a bonded gate stack. About half of the carbon was free CO₂. Our DFT code has no PAW file of Eu, Gd or Yb with 4f in the core, so VASP calculated these cells. The undoped ones are our DFT code's.", "check_against_measurements": "This method missed its check: for six elements, differences between mean shifts were 0.32 V off, where 0.25 was allowed and predicting no change gives 0.44. That supports a large change's direction, and not its size. The other quantities are unchecked. No measured shift was compared for C. Measured with Gd alone, in other stacks: about −0.35 V from a cap of unknown dose, though +0.11 V without the gate's silicon overlayer (Caraveo-Frescas et al., Applied Physics Letters, 2012).", "limits": "There is no silicon channel, gate metal or fixed charge, and the layer was put at the interface by hand. The potentials have no explicit long-range electrostatics. PET-MAD's energies favour large dipoles more than r²SCAN's do, so it probably exaggerates differences between layers. The slab's free faces can set its gap. The melt's height is fixed by an assumed volume for each oxide, which the added thickness mostly repeats.", "note": "This is one small glass. Its step scatters from glass to glass by 0.6 to 1.2 V, depending on the layer, so only the mean of many is a prediction. A state's shares are of its weight inside VASP's PAW spheres, and another division would give other shares.", "zero_of_the_shifts": "The blank only adds HfO₂ to HfO₂, which should shift nothing, yet its vacuum step lies 0.26 ± 0.05 V from that of the stack with no layer, for an unknown cause. So the zero of these shifts is unsure by about that much, and those from the blank were mostly more negative than the measured ones.", "threshold_shift_of_all_cells_V": {"mean": -0.53, "standard_error": 0.09, "cells": 125, "mean_from_the_stack_with_no_layer": -0.276}, "r2SCAN": {"vacuum_step_hafnia_less_silica_eV": -1.312, "slab_gap_eV": 4.047, "highest_filled_state_shares": {"O": 0.94, "Si": 0.0, "Hf": 0.03, "C": 0.0, "Gd": 0.03}, "lowest_empty_state_shares": {"O": 0.15, "Si": 0.0, "Hf": 0.85, "C": 0.0, "Gd": 0.0}, "threshold_shift_V": -0.232, "largest_force_left_eV_per_angstrom": 1.133, "dopants": {"C": {"effective_coordination_number": 2.69, "oxygen_bond_angstrom": 1.258, "share_of_its_oxygens_on_Si": 0.09, "share_of_its_oxygens_on_Hf": 0.45}, "Gd": {"effective_coordination_number": 5.42, "oxygen_bond_angstrom": 2.288, "share_of_its_oxygens_on_Si": 0.22, "share_of_its_oxygens_on_Hf": 0.72}}, "Si_O_Si_bridges": 45, "oxygens_on_one_Si": 6, "O_O_bonds": 0}, "structure_from_the_learned_potentials": {"cell_angstrom": [10.5, 10.5, 30.0], "elements": "O Si Si Si O O O Si O O O O O O O Si O O Si Si O O Si O O Si O O Si O Si O Si O Si O O O Si O O O O O Si Si O O O Si O O O O Si O O Si O O O O O Si O Si O Si Si Si O O O O O Hf O Hf O O Hf Hf Hf Hf Hf O O O Hf O O O O Hf O Hf O O O O O O O O O O O O O Hf O Hf Hf O Hf Hf O O O O Hf Hf O O O Hf O O Hf O Hf Hf Hf O O O Hf O O O O Hf O O O O O O O O C Gd C C O O Gd O Gd C O O O O O Gd", "tags": "1110101001101010110001001000111010000111111011110110101010000101001110101111211111112121212222212212122212221221222111112111222111222211221221211111111111111111111111", "positions_angstrom": [[7.995, 9.462, 11.43], [6.648, 9.624, 10.555], [2.316, 8.089, 11.782], [6.634, 8.382, 7.585], [0.685, 5.256, 12.624], [3.826, 2.789, 8.9], [10.103, 0.356, 11.859], [9.465, 2.589, 8.352], [0.504, 2.255, 7.889], [6.426, 9.95, 14.893], [2.714, 9.617, 11.883], [0.215, 10.23, 7.846], [6.254, 0.718, 10.621], [9.564, 5.928, 6.165], [5.663, 1.352, 13.144], [0.152, 10.073, 6.211], [10.493, 2.943, 11.808], [6.446, 3.355, 11.231], [8.408, 1.641, 5.916], [4.251, 2.934, 7.36], [5.741, 6.997, 7.587], [4.12, 2.135, 11.376], [5.97, 5.375, 7.508], [7.142, 5.053, 6.444], [6.155, 6.141, 11.473], [5.689, 0.572, 6.178], [8.088, 7.968, 7.041], [10.138, 7.206, 8.476], [10.372, 1.598, 10.92], [1.543, 7.583, 10.387], [5.95, 4.795, 10.546], [8.391, 1.663, 7.55], [3.568, 3.318, 10.382], [6.766, 9.087, 9.027], [2.854, 0.858, 6.223], [1.548, 0.157, 5.551], [4.211, 0.313, 5.508], [1.188, 1.088, 10.069], [0.154, 6.814, 9.982], [3.302, 2.809, 14.274], [4.346, 4.708, 10.509], [9.475, 9.036, 13.65], [2.122, 3.658, 10.874], [4.683, 4.481, 7.061], [10.484, 6.727, 12.785], [5.22, 7.375, 12.115], [5.54, 7.723, 13.69], [9.238, 2.068, 9.859], [3.076, 2.492, 6.298], [5.739, 1.908, 11.589], [0.278, 5.173, 10.038], [6.43, 4.784, 8.943], [9.734, 7.071, 11.361], [9.149, 4.119, 7.956], [5.258, 8.78, 14.924], [2.651, 0.53, 7.834], [3.626, 7.108, 11.959], [9.586, 7.378, 6.942], [9.504, 0.503, 5.517], [8.792, 3.213, 5.517], [6.974, 1.133, 5.327], [1.235, 7.737, 13.022], [6.045, 9.573, 6.672], [6.789, 0.928, 14.316], [5.433, 1.809, 7.214], [8.686, 4.574, 6.462], [4.42, 3.601, 16.065], [8.897, 10.101, 12.623], [0.742, 4.299, 11.335], [1.196, 0.878, 8.468], [8.126, 0.793, 13.422], [10.424, 8.464, 6.045], [5.266, 10.149, 20.262], [6.573, 5.218, 17.253], [8.025, 10.357, 17.853], [6.692, 3.673, 20.529], [10.201, 1.272, 22.858], [3.361, 4.057, 20.371], [4.919, 8.044, 16.332], [9.63, 6.555, 14.185], [6.452, 4.073, 15.666], [10.081, 3.964, 20.354], [10.037, 8.962, 20.516], [6.713, 8.741, 20.529], [6.701, 5.051, 24.246], [3.315, 8.334, 18.587], [4.952, 9.003, 24.611], [4.88, 2.591, 21.03], [4.952, 7.635, 23.14], [1.326, 0.181, 14.487], [3.196, 3.801, 22.66], [6.701, 6.519, 22.852], [10.204, 3.8, 22.663], [10.2, 5.05, 24.249], [3.199, 1.271, 22.855], [8.616, 1.203, 19.346], [4.948, 3.754, 24.611], [1.453, 9.0, 24.612], [4.905, 7.754, 21.038], [10.2, 6.519, 22.856], [4.618, 0.32, 17.536], [1.453, 3.753, 24.623], [1.45, 0.942, 24.673], [8.451, 0.946, 24.672], [0.076, 5.382, 19.117], [8.447, 6.198, 24.67], [6.708, 3.798, 22.663], [4.952, 0.944, 24.665], [6.722, 7.583, 18.923], [4.951, 2.385, 23.139], [6.708, 9.048, 22.657], [1.491, 1.49, 18.998], [1.45, 7.634, 23.138], [1.45, 6.196, 24.67], [8.451, 7.637, 23.138], [0.216, 9.354, 15.242], [6.711, 2.142, 19.121], [10.024, 7.983, 18.83], [1.454, 3.064, 20.814], [1.486, 8.146, 20.851], [10.201, 10.297, 24.243], [3.37, 9.045, 20.519], [0.026, 0.259, 19.746], [3.89, 9.708, 14.789], [3.202, 6.52, 22.856], [6.703, 10.3, 24.242], [10.203, 9.049, 22.656], [8.471, 7.705, 21.07], [4.774, 1.27, 19.195], [8.526, 2.511, 21.015], [1.45, 2.387, 23.147], [8.453, 2.389, 23.145], [3.2, 10.296, 24.242], [8.456, 3.754, 24.622], [10.103, 2.584, 18.861], [3.261, 2.717, 18.879], [3.2, 5.049, 24.247], [6.704, 1.271, 22.852], [8.004, 5.093, 14.654], [4.952, 6.196, 24.673], [8.454, 9.003, 24.613], [3.228, 9.558, 16.84], [3.2, 9.048, 22.655], [1.9, 0.459, 17.426], [1.842, 5.334, 16.495], [1.522, 8.337, 16.427], [9.652, 0.198, 16.395], [2.952, 5.645, 19.26], [8.193, 4.873, 20.002], [0.795, 3.315, 16.057], [8.974, 5.809, 15.069], [8.505, 6.386, 18.388], [1.32, 4.313, 16.271], [4.202, 3.504, 14.779], [5.272, 4.91, 19.956], [2.86, 0.419, 20.056], [3.008, 0.65, 13.338], [8.203, 10.172, 20.534], [4.978, 6.487, 18.32], [8.782, 9.884, 16.931], [9.342, 5.877, 16.262], [8.781, 8.689, 16.527], [5.525, 8.718, 11.265], [6.903, 2.14, 15.381], [5.105, 4.166, 14.074], [1.413, 6.984, 18.378]]}, "structure_after_r2SCAN": {"cell_angstrom": [10.5, 10.5, 30.0], "elements": "O Si Si Si O O O Si O O O O O O O Si O O Si Si O O Si O O Si O O Si O Si O Si O Si O O O Si O O O O O Si Si O O O Si O O O O Si O O Si O O O O O Si O Si O Si Si Si O O O O O Hf O Hf O O Hf Hf Hf Hf Hf O O O Hf O O O O Hf O Hf O O O O O O O O O O O O O Hf O Hf Hf O Hf Hf O O O O Hf Hf O O O Hf O O Hf O Hf Hf Hf O O O Hf O O O O Hf O O O O O O O O C Gd C C O O Gd O Gd C O O O O O Gd", "tags": "1110101001101010110001001000111010000111111011110110101010000101001110101111211111112121212222212212122212221221222111112111222111222211221221211111111111111111111111", "positions_angstrom": [[8.031, 9.383, 11.437], [6.707, 9.61, 10.542], [2.419, 8.018, 11.57], [6.634, 8.382, 7.585], [0.744, 5.242, 12.593], [3.826, 2.789, 8.9], [10.12, 0.302, 11.771], [9.465, 2.589, 8.352], [0.504, 2.255, 7.889], [6.403, 9.837, 14.717], [2.765, 9.564, 11.539], [0.215, 10.23, 7.846], [6.362, 0.706, 10.57], [9.564, 5.928, 6.165], [5.724, 1.275, 13.043], [0.152, 10.073, 6.211], [10.513, 2.909, 11.83], [6.524, 3.314, 11.178], [8.408, 1.641, 5.916], [4.251, 2.934, 7.36], [5.741, 6.997, 7.587], [4.179, 2.081, 11.306], [5.97, 5.375, 7.508], [7.142, 5.053, 6.444], [6.271, 6.12, 11.338], [5.689, 0.572, 6.178], [8.088, 7.968, 7.041], [10.138, 7.206, 8.476], [10.382, 1.589, 10.909], [1.653, 7.426, 10.213], [5.997, 4.745, 10.521], [8.391, 1.663, 7.55], [3.588, 3.3, 10.384], [6.766, 9.087, 9.027], [2.854, 0.858, 6.223], [1.548, 0.157, 5.551], [4.211, 0.313, 5.508], [1.207, 1.109, 10.061], [0.198, 6.747, 9.927], [3.301, 2.845, 14.027], [4.394, 4.664, 10.553], [9.602, 9.038, 13.659], [2.14, 3.621, 10.872], [4.683, 4.481, 7.061], [10.607, 6.757, 12.706], [5.324, 7.312, 11.965], [5.761, 7.524, 13.515], [9.248, 2.083, 9.862], [3.076, 2.492, 6.298], [5.798, 1.88, 11.518], [0.254, 5.1, 10.019], [6.43, 4.784, 8.943], [9.822, 7.09, 11.298], [9.149, 4.119, 7.956], [5.314, 8.61, 14.637], [2.651, 0.53, 7.834], [3.737, 7.064, 11.801], [9.586, 7.378, 6.942], [9.504, 0.503, 5.517], [8.792, 3.213, 5.517], [6.974, 1.133, 5.327], [1.389, 7.71, 12.826], [6.045, 9.573, 6.672], [6.816, 0.809, 14.197], [5.433, 1.809, 7.214], [8.686, 4.574, 6.462], [4.494, 3.817, 15.7], [8.978, 10.026, 12.591], [0.756, 4.262, 11.329], [1.196, 0.878, 8.468], [8.206, 0.724, 13.39], [10.424, 8.464, 6.045], [5.13, 9.775, 19.535], [6.714, 4.935, 16.867], [7.32, 9.719, 17.61], [6.602, 3.224, 19.844], [10.109, 0.835, 22.137], [3.247, 3.628, 19.739], [4.857, 7.833, 15.984], [9.681, 6.562, 14.038], [6.584, 3.948, 15.249], [9.973, 3.507, 19.772], [9.985, 8.621, 19.863], [6.638, 8.473, 19.812], [6.609, 4.614, 23.525], [3.161, 7.908, 17.965], [4.86, 8.566, 23.89], [4.776, 2.136, 20.33], [4.86, 7.198, 22.419], [1.313, 0.119, 14.246], [3.104, 3.363, 21.94], [6.608, 6.081, 22.131], [10.112, 3.363, 21.942], [10.108, 4.612, 23.528], [3.106, 0.834, 22.134], [8.529, 0.775, 18.621], [4.856, 3.316, 23.89], [1.361, 8.562, 23.891], [4.811, 7.393, 20.334], [10.108, 6.082, 22.135], [4.253, 0.132, 16.822], [1.361, 3.315, 23.902], [1.358, 0.505, 23.952], [8.358, 0.509, 23.951], [-0.011, 5.042, 18.733], [8.355, 5.76, 23.949], [6.616, 3.361, 21.942], [4.86, 0.507, 23.944], [6.572, 7.186, 18.363], [4.859, 1.948, 22.418], [6.616, 8.611, 21.936], [1.362, 1.112, 18.375], [1.358, 7.197, 22.417], [1.357, 5.759, 23.949], [8.359, 7.199, 22.417], [0.183, 9.549, 15.352], [6.611, 1.747, 18.428], [9.998, 7.739, 18.132], [1.355, 2.564, 20.173], [1.399, 7.749, 20.197], [10.109, 9.859, 23.522], [3.264, 8.658, 19.853], [-0.053, -0.04, 19.237], [3.892, 9.393, 14.331], [3.11, 6.083, 22.135], [6.611, 9.862, 23.521], [10.111, 8.611, 21.935], [8.4, 7.323, 20.319], [4.659, 0.919, 18.525], [8.424, 2.042, 20.303], [1.358, 1.95, 22.426], [8.361, 1.952, 22.424], [3.108, 9.858, 23.521], [8.364, 3.317, 23.901], [10.022, 2.218, 18.197], [3.113, 2.331, 18.214], [3.108, 4.611, 23.526], [6.612, 0.833, 22.132], [8.175, 4.965, 14.368], [4.86, 5.759, 23.952], [8.362, 8.565, 23.892], [3.108, 9.131, 16.298], [3.108, 8.61, 21.934], [1.422, -0.103, 16.803], [1.846, 4.899, 15.785], [1.397, 8.031, 15.815], [9.095, -0.037, 16.595], [2.816, 5.22, 18.698], [8.116, 4.433, 19.537], [0.773, 2.832, 15.545], [9.143, 5.676, 14.831], [8.423, 6.057, 18.06], [1.322, 3.852, 15.647], [4.256, 3.546, 14.426], [5.143, 4.442, 19.348], [2.756, 0.015, 19.328], [3.004, 0.536, 13.078], [8.181, 9.821, 19.936], [4.849, 6.063, 17.789], [8.215, 9.433, 16.731], [9.567, 5.591, 16.013], [8.406, 8.385, 16.1], [5.556, 8.736, 11.236], [6.926, 2.002, 15.28], [5.224, 4.021, 13.644], [1.272, 6.51, 17.686]]}, "run_times": ["melt and quench of 2 cells with the learned potential PET-MAD, 64 runs (166 atoms): 3,452 to 7,091 s each on 4 vCPUs (AMD EPYC).", "r²SCAN relaxation in VASP, 126 runs (166 atoms): 1,033 to 8,499 s each on 16 vCPUs (AMD EPYC, Intel Xeon).", "HSE06 single point in VASP, 4 runs (166 atoms): 1,476 to 3,916 s each on 16 vCPUs (AMD EPYC)."]}